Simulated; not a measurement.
{"formula": "NaYAt4", "space_group": "P2/m", "property": "effective masses", "method": {"name": "r²SCAN+rVV10 without spin–orbit coupling or phonons, as the bare bands' conductivity masses, averaged over each edge's carriers at 300 K", "program": "The DFT code and BoltzTraP2 26.3.1", "known_error": "Without spin–orbit coupling, masses in compounds of Tl, Pb, Bi, Po or At can be far off, and in our tests on two lead chalcogenides were about four times the measured ones or more."}, "notes": ["The layers lie in the bc plane.", "A carrier's mass is the harmonic mean over directions.", "The distance to the next band is the least at one k-point, among the states within 0.1 eV of the edge.", "Spin–orbit coupling on its heavy atoms can change the masses markedly.", "The remaining notes are on the crystal's structure and ground state.", "Nearly all the compounds of At from which the hull is built are copies of like elements' compounds, so a missing competing phase is likelier than usual.", "Spin–orbit coupling, left out unless a result names it, is strong in At. In our r²SCAN tests it raised four astatides' formation energies by 0.2 eV per At atom, lowered KAtF₄'s by as much, and narrowed the astatides' gaps by up to 0.9 eV.", "The gap in r²SCAN+rVV10 is typically 20 to 30% too narrow, by our tests.", "With spin–orbit coupling a gap in r²SCAN+rVV10 is usually too narrow, so it needn't be nearer the real one than the gap without."], "values": {"electron_mass_mₑ": 0.89, "electron_masses_by_direction_mₑ": {"along b": 0.3, "at 13° from a": 26, "at 13° from the normal to the ab plane": 41}, "electron_mass_within_layers_mₑ": 0.6, "electron_density_of_states_mass_mₑ": 3.3, "effective_density_of_conduction_states_at_300_K_per_cm3": 1.5e+20, "conduction_bottom_at": "Γ", "distance_to_the_next_conduction_band_eV": 1.05, "hole_mass_mₑ": 1.1, "hole_masses_by_direction_mₑ": {"along b": 0.47, "along a": 1.8, "along c": 16}, "hole_mass_within_layers_mₑ": 0.91, "hole_density_of_states_mass_mₑ": 2.9, "effective_density_of_valence_states_at_300_K_per_cm3": 1.2e+20, "valence_top_at": "Γ", "distance_to_the_next_valence_band_eV": 0.01}, "structure": {"cell": {"a": 7.13, "b": 4.475, "c": 7.857, "beta": 89.79}, "sites": [["Na", "1a", 0, 0, 0], ["Y", "1f", 0, 0.5, 0.5], ["At", "2m", 0.2601, 0, 0.6582], ["At", "2n", 0.258, 0.5, 0.1827]], "relaxed_in": "r²SCAN+rVV10", "starting_structure": "a guess, made by putting other elements into another crystal's structure, with its cell estimated from like compounds, by learned potentials and a fit to DFT's volumes"}, "ground_state": {"method": "r²SCAN+rVV10", "program": "dft", "energy_above_hull_meV_per_atom": 12, "magnetic_order": "none"}, "run_times": {"this_property": ["r²SCAN+rVV10 single point with band energies, 2 runs (6 atoms, 48 k-points): 22 s (bands at 1 k-point) and 50 s (bands at 70 k-points) on 4 vCPUs (Intel Xeon).", "r²SCAN+rVV10 single point with band energies, 5 runs (6 atoms, 48 k-points): from 16 s (bands at 215 k-points) to 34 s (bands at 320 k-points) on 16 vCPUs (Intel Xeon), summing to 2.1 min.", "BoltzTraP2, band interpolation and Boltzmann transport (6 atoms, 5 bands, 647 irreducible k-points): 34 s on 4 vCPUs (AMD EPYC).", "Together these used 40 vCPU-minutes."]}}